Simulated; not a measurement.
{"formula": "Sc2Ni3Pt3", "space_group": "Pmmm", "property": "surface energy and work function", "of": {"face": "(0 0 1)", "terminations": ["NiPt, with ScPt at 1.99 Å beneath it as cut", "ScPt, with 2 Ni at 1.86 Å beneath it as cut"]}, "method": {"name": "r²SCAN on a slab", "program": "dft", "known_error": "In our r²SCAN tests on four faces of Fe and Ni, work functions were 0.25 to 1.0 eV too low, and Fe's mean surface energy matched measurement; other magnets' are untested."}, "notes": ["The slab was started in the crystal's magnetic order, and no other was tried at the face.", "The surface stress is rough: in our test on one face of a metal, it went from 0.8 to 1.9 N/m with the mesh and the thickness.", "The moments are sizes, for each element's outermost atoms, however deep those lie. Each is within a sphere whose radius is about 0.4 of its atom's shortest bond, so a change in that bond at the face changes the value by that alone.", "The cut breaks 13.6 Ni–Pt (2.77 Å), 13.6 Pt–Pt (2.79 Å), 13.6 Sc–Ni (2.76 Å) and 13.6 Sc–Pt (2.74 Å) bonds per nm², for the two new faces together.", "The slab's two sides differ, so its energy and stress are their means, and any pair of numbers is in the order of the terminations.", "The slab is bare and stoichiometric. A learned potential (PET-OMat) chose its cut and starting positions, from which r²SCAN relaxed it, with its middle held. A reconstruction may have been missed, and no other thickness was tried.", "The values leave out spin–orbit coupling.", "The remaining notes are on the crystal's structure and ground state.", "r²SCAN can give a metal moments that are too large, or that the real one lacks, and can choose the wrong order."], "caution": "The crystal's structure or ground state is in some doubt; see the notes after the results.", "structure": {"cell": {"a": 3.802, "b": 3.875, "c": 7.709}, "sites": [["Sc", "2q", 0, 0, 0.2445], ["Ni", "1b", 0.5, 0, 0], ["Ni", "1e", 0, 0.5, 0], ["Ni", "1g", 0, 0.5, 0.5], ["Pt", "1d", 0.5, 0, 0.5], ["Pt", "2t", 0.5, 0.5, 0.2389]], "relaxed_in": "r²SCAN", "starting_structure": "a guess, made by putting other elements into another crystal's structure, and relaxing or resizing it with learned potentials", "slab": {"atoms": 16, "thickness_A": 15.4, "surface_cell": {"a": 3.8, "b": 3.87, "gamma": 90.0}}}, "values": {"mean_surface_energy_J_per_m2": 2.13, "work_function_eV": [4.74, 4.18], "mean_tensile_surface_stress_averaged_over_directions_N_per_m": 1.6, "outer_atoms_move_out_from_slab_middle_A": [{"Ni": -0.11, "Pt": -0.05}, {"Pt": -0.14, "Sc": 0.03}], "moment_within_spheres_of_topmost_atoms_μB": [{"Ni": 0.67}, {"Ni": 0.27}], "their_moment_within_spheres_in_the_crystal_μB": [{"Ni": 0.52}, {"Ni": 0.47}]}, "ground_state": {"method": "r²SCAN", "program": "dft", "energy_above_hull_meV_per_atom": 2, "magnetic_order": "ferromagnetic"}, "notes_on_the_results": {"notes": ["The remaining notes are on the crystal's structure and ground state.", "Learned potentials relaxed some other structures of this formula and put them higher, and DFT didn't calculate them, so one may still be lower."]}, "run_times": {"this_property": ["The learned potential PET-OMat, first guess at the structure, which DFT may not use (8 atoms): 13 s on 4 vCPUs (AMD EPYC).", "The learned potential PET-OMat, screening and relaxations of candidate slabs, 3 runs (at most 96 atoms): from 17 s (1 face) to 2.0 min (12 faces) on 16 vCPUs, summing to 2.9 min.", "r²SCAN relaxation in a fixed cell, 3 runs (spin-polarised, cell with vacuum, 4 steps): from 51 s (16 atoms, 100 k-points) to 3.4 min (40 atoms, 28 k-points) on 16 vCPUs, summing to 5.2 min.", "r²SCAN single point, 6 runs (spin-polarised): from 19 s (8 atoms, 1,890 k-points) to 1.8 min (40 atoms, 60 k-points, cell with vacuum) on 16 vCPUs, summing to 5.9 min.", "Together these used 3.7 vCPU-hours.", "These runs were for 3 cuts of its faces together."]}}